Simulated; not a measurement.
{"formula": "WCrCoIr", "space_group": "Pmmm", "property": "plasma frequency and Fermi velocity", "method": {"name": "r²SCAN", "program": "The DFT code and BoltzTraP2 26.3.1", "known_error": "In our tests on 28 metals, its plasma frequencies missed the measured ones by 13% in the median and were mostly too high, most of all in the magnets Fe and FeSn, at 1.7 and 2.6 times the measured."}, "notes": ["BoltzTraP2 interpolated the bands from 595 irreducible k-points. The sums over the Fermi surface are at 300 K, without spin–orbit coupling. The plasma frequency is Drude's, unscreened. All electrons are taken to have one mean free path λ, which isn't calculated. Correlations that make electrons heavier are left out.", "These are the figures of the magnetic order that is given, and can change much with that order.", "The remaining notes are on the crystal's structure and ground state.", "r²SCAN puts the magnetic metals Cr, Fe and Co too low in energy beside many of their compounds, so one that has been made can seem unstable, most of all where that element is among its competing phases.", "r²SCAN can give a metal moments that are too large, or that the real one lacks, and can choose the wrong order."], "caution": "The crystal's structure or ground state is in some doubt; see the notes after the results.", "values": {"plasma_frequency_eV": 5.31, "rms_fermi_velocity_1e5_m_per_s": 4.28, "resistivity_times_mean_free_path_1e-16_ohm_m2": 8.36, "lowest_plasma_frequency_eV": 4.98, "highest_plasma_frequency_eV": 5.74, "resistivity_times_mean_free_path_along_best_axis_1e-16_ohm_m2": 7.84, "resistivity_times_mean_free_path_along_worst_axis_1e-16_ohm_m2": 8.86, "spin_polarisation_of_current_percent": -26}, "structure": {"cell": {"a": 3.697, "b": 3.78, "c": 3.765}, "sites": [["W", "1a", 0, 0, 0], ["Cr", "1d", 0.5, 0, 0.5], ["Co", "1f", 0.5, 0.5, 0], ["Ir", "1g", 0, 0.5, 0.5]], "relaxed_in": "r²SCAN", "starting_structure": "a calculated one from the Alexandria database"}, "ground_state": {"method": "r²SCAN", "program": "dft", "energy_above_hull_meV_per_atom": 143, "magnetic_order": "ferrimagnetic", "kind_of_order_is_decided_in_this_method": false}, "notes_on_the_results": {"notes": ["The plasma frequency is 5.74 eV along b, 5.20 along c and 4.98 along a, with a root mean square of 5.31.", "The resistivity times λ is 7.84 × 10⁻¹⁶ Ω m² along b, 8.45 along c and 8.86 along a, with a harmonic mean of 8.36.", "The mean plasma frequency is 3.22 eV for the majority spin and 4.22 eV for the minority spin, which add in squares. In these sums the two spins have 0.36 and 0.42 states per eV and atom, with root-mean-square velocities of 3.84 and 4.63 × 10⁵ m/s. With one relaxation time, the current's spin polarisation is 26%, in favour of the minority spin.", "The remaining notes are on the crystal's structure and ground state.", "The magnetic order is undecided, since the lowest states are too close to rank with confidence."]}, "run_times": {"this_property": ["r²SCAN single point with band energies, 3 runs (4 atoms, 4,050 k-points, spin-polarised): from 13 s (bands at 595 k-points) to 17 s (bands at 320 k-points) on 16 vCPUs (AMD EPYC), summing to 46 s.", "BoltzTraP2, band interpolation and Boltzmann transport, 2 runs (4 atoms, 12 bands): 12 s (244 irreducible k-points) and 16 s (595 irreducible k-points) on 4 vCPUs (AMD EPYC).", "Together these used 14 vCPU-minutes."]}}